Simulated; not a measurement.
{"material": "amorphous SiO₂/largely crystalline HfO₂ with an oxide layer of 50% C and 50% Y", "family": "dipole layers between amorphous silica and largely crystalline hafnia", "design": {"dopant": "Y", "codopant": "C", "share": 50}, "added_cations_1e14_per_cm2": {"C": 3.63, "Y": 3.63}, "method": "Learned potentials made this structure. NEP89 quenched the two films, and PET-MAD relaxed them, and then, with every mass set to 25 u, melted the middle of the stack at 5000 K, held it at 3200 K for 4.5 ps, cooled it to 1400 K in 9 ps and then to 100 K, and relaxed it. r²SCAN at 500 eV (PAW, Γ point, dipole correction) then relaxed it for up to 12 steps, towards 0.12 eV/Å. Atoms tagged 0 stayed where the potentials put them, and those tagged 2 moved as one body. The undoped stacks' and crystalline oxides' values were calculated beforehand in the DFT code, with the same PAW files. A threshold shift is the vacuum step of a blank, which is the same stack with a layer of HfO₂, less this stack's. In trials with C alone, no chain of bonds joined the silica to the hafnia in 12 of 16 cells. The shift of such a cell is that of two separate faces with the oxide between them, and not of a bonded gate stack. About half of the carbon was free CO₂.", "check_against_measurements": "This method missed its check: for six elements, differences between mean shifts were 0.32 V off, where 0.25 was allowed and predicting no change gives 0.44. That supports a large change's direction, and not its size. The other quantities are unchecked. No measured shift was compared for C. Measured with Y alone, in other stacks: −0.14 V for 0.1 nm of its oxide, and −0.22 V for 0.7 nm (Zheng et al., IEEE Transactions on Electron Devices, 2022).", "limits": "There is no silicon channel, gate metal or fixed charge, and the layer was put at the interface by hand. The potentials have no explicit long-range electrostatics. PET-MAD's energies favour large dipoles more than r²SCAN's do, so it probably exaggerates differences between layers. The slab's free faces can set its gap. The melt's height is fixed by an assumed volume for each oxide, which the added thickness mostly repeats.", "note": "This is one small glass. Its step scatters from glass to glass by 0.6 to 1.2 V, depending on the layer, so only the mean of many is a prediction. A state's shares are as the DFT code divides it among the atoms, and another division would give other shares.", "zero_of_the_shifts": "The blank only adds HfO₂ to HfO₂, which should shift nothing, yet its vacuum step lies 0.26 ± 0.05 V from that of the stack with no layer, for an unknown cause. So the zero of these shifts is unsure by about that much, and those from the blank were mostly more negative than the measured ones.", "threshold_shift_of_all_cells_V": {"mean": -0.481, "standard_error": 0.088, "cells": 124, "mean_from_the_stack_with_no_layer": -0.215}, "r2SCAN": {"vacuum_step_hafnia_less_silica_eV": -1.686, "slab_gap_eV": 4.413, "highest_filled_state_shares": {"Si": 0.0, "O": 0.94, "Hf": 0.01, "C": 0.01, "Y": 0.04}, "lowest_empty_state_shares": {"Si": 0.0, "O": 0.4, "Hf": 0.6, "C": 0.0, "Y": 0.0}, "threshold_shift_V": -0.093, "largest_force_left_eV_per_angstrom": 0.59, "dopants": {"C": {"effective_coordination_number": 2.69, "oxygen_bond_angstrom": 1.252, "share_of_its_oxygens_on_Si": 0.0, "share_of_its_oxygens_on_Hf": 0.36}, "Y": {"effective_coordination_number": 5.11, "oxygen_bond_angstrom": 2.235, "share_of_its_oxygens_on_Si": 0.12, "share_of_its_oxygens_on_Hf": 0.44}}, "Si_O_Si_bridges": 47, "oxygens_on_one_Si": 2, "O_O_bonds": 0}, "structure_from_the_learned_potentials": {"cell_angstrom": [10.5, 10.5, 30.0], "elements": "Si O O Si O O O O O O O O O O Si O O O O Si O Si O Si O O O Si O O Si O Si Si O O O O O Si O O Si Si Si Si Si O O O O O O Si Si O O O Si Si Si Si O O O O O O Si Si O O O O O Hf O O Hf Hf O O O Hf Hf O Hf O Hf O O Hf O O O O O O O O O O Hf Hf O Hf O Hf Hf Hf O O Hf O O O O O O O O Hf O O O O O O Hf O O Hf O Hf Hf O Hf O Hf Hf Hf O O O O C O O Y C O Y O O O O O Y Y O O O O O C C", "tags": "0110000011001011011111110101001001100110111010111110011011000011000001101222211212122212221112222212212111211111211122111211212112221111222121221111111111111111111111", "positions_angstrom": [[5.218, 5.362, 8.062], [1.105, 5.801, 11.554], [8.052, 3.851, 9.298], [4.324, 3.213, 6.173], [1.137, 1.319, 5.988], [6.629, 0.207, 6.191], [0.399, 10.289, 8.143], [4.559, 6.758, 7.502], [2.512, 3.835, 10.264], [2.65, 0.933, 12.915], [2.836, 3.386, 5.531], [2.194, 7.564, 6.718], [0.817, 8.056, 9.987], [7.838, 1.337, 8.308], [1.415, 2.972, 9.434], [9.457, 6.104, 10.03], [4.456, 1.588, 6.301], [9.018, 9.211, 9.802], [5.834, 7.1, 11.917], [10.394, 1.317, 11.316], [5.387, 5.579, 9.651], [4.428, 9.82, 9.478], [3.719, 0.268, 10.578], [6.181, 2.807, 12.054], [0.028, 6.51, 5.57], [10.069, 10.313, 11.851], [10.154, 7.907, 7.724], [0.09, 6.882, 10.903], [5.563, 3.87, 5.296], [4.366, 4.037, 7.595], [1.75, 2.25, 13.402], [4.326, 9.26, 6.35], [7.028, 4.199, 5.998], [9.364, 4.777, 9.131], [9.704, 7.738, 11.977], [3.38, 8.829, 8.714], [7.637, 2.713, 6.207], [5.583, 8.945, 10.184], [1.089, 1.564, 10.201], [1.472, 2.885, 6.267], [3.648, 5.723, 11.668], [7.5, 9.208, 12.004], [5.956, 8.725, 11.739], [0.607, 7.782, 6.4], [2.369, 4.748, 11.618], [0.201, 0.11, 6.521], [9.025, 9.132, 11.451], [4.884, 1.908, 12.431], [0.302, 2.157, 12.625], [7.22, 2.658, 13.263], [4.937, 9.716, 12.602], [1.792, 2.91, 7.859], [9.182, 0.542, 6.21], [5.214, 5.718, 11.271], [7.863, 2.271, 9.647], [9.522, 5.233, 7.62], [6.542, 2.207, 10.566], [9.038, 1.79, 10.617], [10.381, 8.952, 8.956], [7.81, 1.194, 6.706], [5.103, 0.162, 6.743], [3.623, 8.076, 7.289], [0.079, 3.838, 9.556], [7.388, 3.696, 17.156], [5.194, 0.178, 8.35], [0.514, 9.245, 5.686], [6.644, 5.122, 7.293], [0.252, 3.848, 5.794], [9.777, 5.136, 6.032], [4.041, 0.561, 12.154], [2.315, 3.718, 12.873], [8.309, 4.967, 5.311], [0.261, 9.886, 20.927], [5.435, 8.534, 22.879], [5.436, 5.815, 22.694], [1.938, 7.07, 24.276], [1.938, 5.816, 22.694], [3.708, 1.945, 20.813], [8.88, 5.959, 20.672], [5.433, 1.814, 24.268], [7.138, 4.68, 21.011], [3.683, 0.521, 24.632], [3.682, 9.944, 21.065], [7.184, 9.652, 23.165], [0.186, 4.407, 23.182], [1.932, 3.289, 22.886], [3.7, 8.673, 19.5], [7.182, 2.961, 24.702], [8.932, 1.814, 24.27], [8.935, 3.292, 22.889], [0.232, 3.979, 17.192], [3.688, 3.381, 19.348], [7.854, 7.037, 18.044], [7.184, 8.216, 24.698], [1.928, 0.566, 22.681], [8.939, 5.82, 22.7], [8.932, 0.567, 22.681], [1.937, 8.536, 22.878], [0.483, 9.095, 16.922], [0.183, 2.961, 24.704], [5.433, 0.563, 22.68], [1.914, 2.233, 19.013], [3.685, 4.404, 23.175], [1.942, 0.846, 20.583], [7.158, 9.952, 20.959], [5.418, 6.095, 20.584], [3.687, 8.218, 24.697], [1.931, 6.118, 20.598], [6.987, 3.498, 19.127], [0.224, 3.373, 19.394], [7.296, 7.217, 20.628], [5.37, 4.744, 19.1], [5.436, 7.068, 24.277], [1.931, 4.766, 19.127], [2.171, 7.398, 18.867], [3.659, 4.697, 21.01], [7.182, 0.52, 24.637], [3.688, 5.773, 24.649], [5.348, 9.985, 19.066], [8.968, 9.558, 19.093], [3.602, 5.054, 15.561], [3.686, 9.652, 23.161], [7.353, 1.932, 20.441], [0.192, 4.703, 21.062], [7.186, 5.773, 24.655], [10.468, 7.032, 17.487], [8.936, 8.539, 22.887], [0.032, 7.162, 20.367], [9.041, 0.716, 20.433], [5.436, 3.288, 22.883], [0.193, 5.774, 24.658], [1.932, 1.814, 24.269], [9.525, 1.842, 18.719], [5.501, 0.867, 20.53], [7.004, 8.721, 19.218], [5.368, 2.235, 18.939], [0.187, 9.654, 23.163], [0.18, 0.519, 24.638], [8.938, 7.071, 24.283], [0.366, 8.74, 19.11], [7.185, 4.406, 23.18], [2.027, 9.957, 19.057], [3.683, 2.962, 24.698], [0.19, 8.217, 24.696], [8.926, 4.64, 19.136], [0.565, 7.854, 16.611], [1.245, 7.33, 15.703], [3.436, 3.695, 17.256], [7.012, 2.352, 15.355], [4.037, 3.981, 16.096], [8.82, 1.458, 15.705], [1.928, 5.467, 17.024], [0.19, 1.956, 20.924], [8.89, 4.786, 12.35], [1.507, 2.209, 14.972], [7.908, 7.062, 15.826], [5.294, 7.484, 19.062], [0.119, 1.714, 16.543], [8.875, 5.248, 16.95], [4.909, 3.223, 15.626], [7.054, 8.801, 17.022], [3.644, 7.239, 20.957], [8.979, 4.452, 14.638], [5.88, 4.405, 11.924], [8.906, 4.583, 13.472], [7.593, 7.663, 16.88]]}, "structure_after_r2SCAN": {"cell_angstrom": [10.5, 10.5, 30.0], "elements": "Si O O Si O O O O O O O O O O Si O O O O Si O Si O Si O O O Si O O Si O Si Si O O O O O Si O O Si Si Si Si Si O O O O O O Si Si O O O Si Si Si Si O O O O O O Si Si O O O O O Hf O O Hf Hf O O O Hf Hf O Hf O Hf O O Hf O O O O O O O O O O Hf Hf O Hf O Hf Hf Hf O O Hf O O O O O O O O Hf O O O O O O Hf O O Hf O Hf Hf O Hf O Hf Hf Hf O O O O C O O Y C O Y O O O O O Y Y O O O O O C C", "tags": "0110000011001011011111110101001001100110111010111110011011000011000001101222211212122212221112222212212111211111211122111211212112221111222121221111111111111111111111", "positions_angstrom": [[5.218, 5.362, 8.062], [1.151, 5.831, 11.53], [8.068, 3.854, 9.303], [4.324, 3.213, 6.173], [1.137, 1.319, 5.988], [6.629, 0.207, 6.191], [0.399, 10.289, 8.143], [4.559, 6.758, 7.502], [2.528, 3.832, 10.249], [2.687, 0.928, 12.902], [2.836, 3.386, 5.531], [2.194, 7.564, 6.718], [0.829, 8.073, 9.984], [7.838, 1.337, 8.308], [1.417, 2.974, 9.43], [9.471, 6.109, 10.042], [4.456, 1.588, 6.301], [9.021, 9.201, 9.809], [5.86, 7.083, 11.911], [10.384, 1.321, 11.325], [5.407, 5.565, 9.652], [4.438, 9.81, 9.468], [3.73, 0.253, 10.572], [6.208, 2.773, 11.981], [0.028, 6.51, 5.57], [10.063, 10.318, 11.856], [10.154, 7.907, 7.724], [0.11, 6.895, 10.899], [5.563, 3.87, 5.296], [4.366, 4.037, 7.595], [1.819, 2.258, 13.354], [4.326, 9.26, 6.35], [7.028, 4.199, 5.998], [9.373, 4.786, 9.134], [9.732, 7.742, 11.982], [3.38, 8.829, 8.714], [7.637, 2.713, 6.207], [5.592, 8.933, 10.178], [1.08, 1.576, 10.22], [1.472, 2.885, 6.267], [3.702, 5.689, 11.676], [7.51, 9.199, 12.011], [5.974, 8.705, 11.727], [0.607, 7.782, 6.4], [2.396, 4.767, 11.581], [0.201, 0.11, 6.521], [9.035, 9.124, 11.456], [4.898, 1.912, 12.386], [0.335, 2.111, 12.667], [7.351, 2.498, 13.067], [4.961, 9.706, 12.591], [1.792, 2.91, 7.859], [9.182, 0.542, 6.21], [5.264, 5.691, 11.271], [7.866, 2.273, 9.631], [9.522, 5.233, 7.62], [6.499, 2.202, 10.474], [9.025, 1.809, 10.642], [10.381, 8.952, 8.956], [7.81, 1.194, 6.706], [5.103, 0.162, 6.743], [3.623, 8.076, 7.289], [0.092, 3.851, 9.56], [7.746, 2.997, 16.95], [5.194, 0.178, 8.35], [0.514, 9.245, 5.686], [6.644, 5.122, 7.293], [0.252, 3.848, 5.794], [9.777, 5.136, 6.032], [4.079, 0.552, 12.133], [2.296, 3.75, 12.848], [8.309, 4.967, 5.311], [0.66, 9.225, 20.702], [5.83, 7.893, 22.651], [5.831, 5.174, 22.466], [2.333, 6.429, 24.048], [2.332, 5.175, 22.466], [4.092, 1.292, 20.602], [9.265, 5.316, 20.454], [5.828, 1.173, 24.04], [7.51, 4.029, 20.795], [4.078, -0.12, 24.404], [4.079, 9.3, 20.841], [7.579, 9.011, 22.937], [0.58, 3.766, 22.954], [2.327, 2.648, 22.658], [4.096, 8.027, 19.292], [7.576, 2.321, 24.474], [9.327, 1.173, 24.042], [9.33, 2.652, 22.661], [0.445, 3.144, 17.045], [4.066, 2.711, 19.136], [8.268, 6.394, 17.823], [7.579, 7.575, 24.47], [2.323, -0.075, 22.453], [9.334, 5.18, 22.472], [9.326, -0.074, 22.453], [2.332, 7.895, 22.65], [0.989, 8.161, 16.714], [0.577, 2.32, 24.476], [5.828, -0.078, 22.452], [2.29, 1.599, 18.837], [4.08, 3.763, 22.947], [2.318, 0.198, 20.36], [7.563, 9.296, 20.735], [5.811, 5.452, 20.347], [4.081, 7.577, 24.469], [2.328, 5.426, 20.309], [7.36, 2.839, 18.94], [0.595, 2.709, 19.167], [7.691, 6.566, 20.387], [5.748, 4.096, 18.866], [5.83, 6.427, 24.049], [2.34, 4.133, 18.738], [2.505, 6.838, 18.819], [4.012, 4.04, 20.767], [7.576, -0.121, 24.409], [4.083, 5.132, 24.421], [5.761, 9.35, 18.845], [9.366, 8.883, 18.854], [4.201, 3.862, 15.2], [4.081, 9.012, 22.933], [7.765, 1.274, 20.222], [0.622, 4.048, 20.809], [7.581, 5.132, 24.427], [10.971, 6.075, 17.235], [9.331, 7.898, 22.659], [0.377, 6.5, 20.144], [9.429, 0.03, 20.201], [5.83, 2.648, 22.655], [0.588, 5.133, 24.43], [2.326, 1.173, 24.041], [9.921, 1.11, 18.472], [5.896, 0.211, 20.313], [7.402, 8.077, 18.982], [5.76, 1.585, 18.774], [0.582, 9.014, 22.935], [0.575, -0.121, 24.41], [9.333, 6.43, 24.055], [0.781, 8.059, 18.888], [7.579, 3.766, 22.952], [2.404, 9.355, 18.815], [4.077, 2.321, 24.47], [0.585, 7.576, 24.468], [9.281, 3.962, 18.943], [1.112, 6.912, 16.439], [1.86, 6.413, 15.55], [3.858, 2.713, 17.017], [7.468, 1.766, 15.096], [4.512, 2.83, 15.862], [9.235, 0.718, 15.305], [2.238, 4.226, 16.402], [0.544, 1.3, 20.697], [9.092, 4.496, 12.279], [1.71, 2.299, 14.969], [8.34, 6.405, 15.6], [5.7, 6.849, 18.84], [0.393, 0.999, 16.365], [9.209, 4.58, 16.773], [5.301, 1.926, 15.509], [7.474, 8.153, 16.781], [4.067, 6.57, 20.729], [9.163, 3.845, 14.506], [5.953, 4.384, 11.919], [9.06, 4.106, 13.354], [8.018, 7.018, 16.645]]}, "run_times": ["melt and quench of 2 cells with the learned potential PET-MAD, 64 runs (166 atoms): 2,106 to 6,745 s each on 4 vCPUs (AMD EPYC, Intel Xeon).", "r²SCAN relaxation, 125 runs (166 atoms): 161 to 999 s each on 16 vCPUs (AMD EPYC, Intel Xeon).", "HSE06 single point, 4 runs (166 atoms): 435 to 1,223 s each on 16 vCPUs (AMD EPYC, Intel Xeon)."]}